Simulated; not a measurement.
{"formula": "Zn3ScGaO6", "space_group": "R3m", "property": "elastic stiffness", "method": {"name": "r²SCAN, from the stresses under strains of about 1% with the atoms relaxed, at 0 K", "program": "dft", "known_error": "In our tests of r²SCAN on semiconductors and insulators without moments, the bulk modulus was typically 6% from the measured one (167 crystals), and the shear modulus 4%, mostly too high (57)."}, "notes": ["The constants are the independent ones, in Voigt's notation, with x along a and y in the plane of a and b.", "The first three moduli are a polycrystal's, as Hill's means of Reuss's and Voigt's bounds, and they give the sound speeds and the Debye temperature. The hydrostatic bulk modulus is a single crystal's, in the limit of zero pressure. The minimum conductivity is Cahill's estimate of what vibrations alone would carry in the same solid fully disordered, at high temperature, and isn't the crystal's.", "An elastically stable crystal can still have unstable vibrations.", "The remaining notes are on the crystal's structure and ground state.", "The gap of an oxide of Zn, Cd, In or tetravalent Sn in r²SCAN is often half the real one."], "values": {"bulk_modulus_GPa": 171, "shear_modulus_GPa": 57.8, "young_modulus_GPa": 156, "poisson_ratio": 0.35, "elastically_stable": true, "elastic_constants_GPa": {"C11": 258, "C12": 141, "C13": 117, "C33": 275, "C44": 49.0, "C14": -4.1}, "density_g_per_cm3": 5.35, "hydrostatic_bulk_modulus_GPa": 171, "bulk_modulus_bounds_GPa": [171, 171], "shear_modulus_bounds_GPa": [56.7, 59.0], "universal_anisotropy_index": 0.2, "bulk_over_shear_modulus": 2.96, "young_moduli_along_x_y_z_GPa": [167, 167, 206], "linear_compressibilities_along_x_y_z_per_TPa": [1.92, 1.92, 2.0], "longitudinal_sound_speed_km_per_s": 6.81, "transverse_sound_speed_km_per_s": 3.29, "mean_sound_speed_km_per_s": 3.7, "debye_temperature_K": 488, "minimum_lattice_thermal_conductivity_W_per_m_K": 1.5}, "structure": {"cell": {"a": 3.256, "c": 41.267}, "sites": [["Zn", "3a", 0, 0, 0], ["Zn", "3a", 0, 0, 0.1263], ["Zn", "3a", 0, 0, 0.5225], ["Sc", "3a", 0, 0, 0.2613], ["Ga", "3a", 0, 0, 0.3965], ["O", "3a", 0, 0, 0.0633], ["O", "3a", 0, 0, 0.174], ["O", "3a", 0, 0, 0.3487], ["O", "3a", 0, 0, 0.4445], ["O", "3a", 0, 0, 0.57], ["O", "3a", 0, 0, 0.9527]], "relaxed_in": "r²SCAN", "starting_structure": "a calculated one, made by putting other elements into a structure from the Materials Project or the Crystallography Open Database and relaxing it with the learned potential PET-OMat"}, "ground_state": {"method": "r²SCAN", "program": "dft", "energy_above_hull_meV_per_atom": 24, "magnetic_order": "none"}, "run_times": {"this_property": ["r²SCAN relaxation in a fixed cell for the elastic constants, 5 runs (11 atoms, 169 k-points): from 10 s (2 steps) to 1.8 min (4 steps) on 4 vCPUs, summing to 4.3 min."]}}